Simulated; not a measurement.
{"formula": "Ca3Zn3Te2O12", "space_group": "Ia-3d", "property": "point defect", "of": {"defect": "Mn on Zn's site"}, "method": {"name": "r²SCAN supercell at one k-point, searched from several starting structures in PBEsol, corrected for its size, and set against HSE06's band edges", "program": "VASP 6.6.1, with our DFT code for the band edges and the permittivity, and pydefect 0.10.1 for the correction", "known_error": "Twenty-nine levels of Ti to Cu, nearly all in tetrahedral semiconductors, were 0.2 eV from measured ones on average, but both in gaps of over 3.5 eV were 0.8 too high; formation energies were 0.5 eV off for Schottky and Frenkel pairs, nearly all in halides, and a like calculation of neutral oxygen vacancies was 0.8 eV off."}, "notes": ["Only the nearest neighbours are listed, so longer bonds may be left out.", "The remaining notes are on the crystal's structure and ground state.", "The gap in r²SCAN is typically 20 to 30% too narrow, by our tests."], "caution": "Some of these results are doubtful; see the notes after them.", "values": {"stable_charges": null, "transition_levels": null, "formation_energy_with_fermi_level_at_valence_band_top_eV": null, "formation_energy_with_fermi_level_in_mid_gap_eV": null}, "structure": {"cell": {"a": 12.575}, "sites": [["Ca", "24c", 0.125, 0, 0.25], ["Zn", "24d", 0.375, 0, 0.25], ["Te", "16a", 0, 0, 0], ["O", "96h", 0.0268, 0.0499, 0.6429]], "relaxed_in": "r²SCAN", "starting_structure": "a measured one from the Crystallography Open Database"}, "ground_state": {"method": "r²SCAN", "program": "our DFT code", "energy_above_hull_meV_per_atom": 0, "magnetic_order": "none"}, "notes_on_the_results": {"notes": ["Charges from +5 to −3 were calculated, in a supercell of 80 atoms whose images lie 10.9 Å apart. There, at one mean-value k-point, away from Γ, VASP relaxed 45 defect structures with PBEsol, and then, with r²SCAN, the best at each charge that the defect held. A relaxation stops, often at its first step in the second functional, once it is predicted to gain under 4 meV more in the first or 8 meV in the second, and that gain is counted. One that runs out of steps may have up to 50 meV left. The size correction (after Kumagai and Oba) uses a static permittivity of 10.1.", "The band edges are HSE06's, by our DFT code, 4.2 eV apart. Aligned by the mean electrostatic potential, HSE06's valence-band top lies 0.88 eV below r²SCAN's, and its conduction-band bottom 0.35 eV above r²SCAN's, whose gap is 3.00 eV with the supercell's settings. These values leave out spin–orbit coupling, which hardly changes the ground state's gap. Unless it is said below, a deep level stays put while those edges move, so its depth changes by that edge's shift.", "The defect's levels aren't settled, since at a charge of +2 a run didn't finish or didn't settle.", "The study goes on without counting those runs of the defect, so none of the numbers below is settled. As the Fermi level rises through the gap, the defect's charge goes from +3 to +1, then 0. (+3/+1) lies 1.12 eV above the valence-band top and 3.11 eV below the conduction-band bottom. It takes more than one electron at once (negative U), and there the charge +2 lies 0.45 eV higher. (+1/0) lies 2.20 eV above the valence-band top and 2.03 eV below the conduction-band bottom.", "At a charge of +3, with two unpaired electrons and 89% of the atoms' spin on one Mn, it has 4 O at 1.71 Å, where Zn had 4 O at 1.93 Å. At a charge of +1, with four unpaired electrons and 94% of the atoms' spin on one Mn, it has 4 O at 1.87 Å, where Zn had 4 O at 1.93 Å. At a charge of 0, with five unpaired electrons and 94% of the atoms' spin on one Mn, it has 4 O at 1.97 Å, where Zn had 4 O at 1.93 Å.", "Formation energy, not settled: 0.41 eV with the Fermi level in mid-gap (−3.95 eV at the valence-band top and 0.50 eV at the conduction-band bottom), under the conditions of growth that favour the defect most, with chemical potentials, counted from the elements at 0 K, of −2.64 eV for Mn and −1.59 eV for Zn, in equilibrium with solid Ca₂Mn₃O₈ from the Materials Project, solid CaTeO₃ and solid ZnMn₂O₄ from the Materials Project. Where the energy is below zero, the defect would form until it had moved the Fermi level.", "At a charge of 0 the defect can capture a hole from the valence-band top, which frees 2.20 eV. Its luminescence isn't settled, since its levels aren't, so these numbers are only for information. The atoms then move, by 2.4 amu^½ Å in mass-weighted distance, and give 1.08 eV to phonons, so the emission peaks at 1.12 eV. Of that relaxation, 0.34 eV is the correction for the cell's size, mostly for the ions' polarisation beyond it. The motion and its forces are only those within the cell. By the forces that set off that motion, the phonons' mean energy is 62 meV, and so the Huang–Rhys factor is 17. That makes the band 0.61 eV wide at half its height in the cold, and 0.67 eV at 300 K. The two states' parabolas cross 0.29 eV up, which is the classical barrier to capture without light. Any error in HSE06's gap passes into these energies.", "At a charge of +2 at least one starting structure didn't settle, or rearranged the whole cell, and is left out. Where Mn has a partly filled d or f shell, its levels are less sure, since r²SCAN misplaces such a shell. At a charge of +5 a state with four unpaired electrons lay lowest in PBEsol, but had some of its charge in a band. So the one that was kept, with no unpaired electrons, may be an excited state, and that charge more stable than it seems."]}, "run_times": {"this_property": ["Our DFT code, r²SCAN single point (80 atoms, 3×3×3 k-mesh): 11 s on 16 vCPUs (AMD EPYC).", "Our DFT code, HSE06 single point (80 atoms, 2×2×2 k-mesh): 2.8 min on 32 vCPUs (AMD EPYC).", "Our DFT code, r²SCAN single point with band energies (80 atoms, 3×3×3 k-mesh, bands at 4 k-points): 17 s on 16 vCPUs (AMD EPYC).", "Our DFT code, r²SCAN DFPT Γ-point phonons, permittivity and Born charges with their ground state (80 atoms, 3×3×3 k-mesh, further k-points of its own for the field's response): 24 min on 16 vCPUs (Intel Xeon).", "pydefect, finite-size charge corrections, 52 runs: 2 to 3 s each on 4 vCPUs, summing to 1.9 min.", "Its runs, timed or not, include those on the perfect crystal, and any on an element, but not those behind its hull of competing phases."]}}